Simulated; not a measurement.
{"formula": "CaGe(BO3)2", "space_group": "R-3", "property": "dielectric response", "method": {"name": "r²SCAN perturbation theory, at 0 K", "program": "dft", "known_error": "In our tests against measurements, in r²SCAN, electronic permittivities of main-group and closed-shell compounds were typically 4% too high (65 crystals), and static ones under 20 were 4% off (85, mostly measured at room temperature)."}, "notes": ["The indices and the reflectance, at normal incidence, hold well below the gap and above the vibrations, and the polarisability is by Clausius and Mossotti's relation. A single permittivity is a mean over directions, and the single index and the reflectance follow from the mean electronic permittivity. The principal indices are listed lowest first, and the birefringence is their spread.", "Tensors have x along a and y in the plane of a and b, and a Born tensor is that of the atom at its site's listed position, with a row for each direction of the field.", "The listed frequencies are harmonic, at Γ and transverse, with each degenerate set given once. Stability away from Γ wasn't calculated.", "The remaining notes are on the crystal's structure and ground state.", "The gap in r²SCAN is typically 20 to 30% too narrow, by our tests."], "values": {"static_permittivity": 8.75, "electronic_permittivity": 3.11, "ionic_permittivity": 5.64, "refractive_index": 1.76, "principal_refractive_indices": [1.684, 1.802, 1.802], "birefringence": 0.118, "reflectance_below_the_gap": 0.076, "electronic_polarisability_Å3_per_formula_unit": 9.86, "static_permittivity_tensor": [[9.36, 0, 0], [0, 9.36, 0], [0, 0, 7.55]], "electronic_permittivity_tensor": [[3.25, 0, 0], [0, 3.25, 0], [0, 0, 2.84]], "born_charges_e": [{"site": "Ca", "mean": 2.55, "tensor": [[2.39, 0.04, 0], [-0.04, 2.39, 0], [0, 0, 2.86]]}, {"site": "Ge", "mean": 4.09, "tensor": [[4.38, -0.32, 0], [0.32, 4.38, 0], [0, 0, 3.51]]}, {"site": "B", "mean": 2.2, "tensor": [[2.89, 0.25, 0], [-0.25, 2.89, 0], [0, 0, 0.82]]}, {"site": "O", "mean": -1.84, "tensor": [[-2.09, -0.58, -0.32], [-0.5, -2.09, 0.07], [-0.28, 0.06, -1.34]]}], "infrared_active_frequencies_cm-1": [187, 226, 291, 352, 400, 409, 683, 731, 978, 1246], "permittivity_that_each_adds": [1.41, 1.15, 0.67, 0.01, 1.36, 0.23, 0.07, 0.18, 0.0, 0.56], "other_optical_frequencies_cm-1": [231, 325, 412, 462, 663, 752, 979, 1241], "highest_polar_longitudinal_frequency_cm-1": 1413}, "structure": {"cell": {"a": 4.708, "c": 15.637}, "sites": [["Ca", "3a", 0, 0, 0], ["Ge", "3b", 0, 0, 0.5], ["B", "6c", 0, 0, 0.2335], ["O", "18f", 0.0207, 0.4013, 0.9042]], "relaxed_in": "r²SCAN", "starting_structure": "a calculated one, made by putting other elements into a structure from the Materials Project or the Crystallography Open Database and relaxing it with the learned potential PET-OMat"}, "ground_state": {"method": "r²SCAN", "program": "dft", "energy_above_hull_meV_per_atom": 6, "magnetic_order": "none"}, "notes_on_the_results": {"notes": ["Of the 5.64 that the ions add to the mean permittivity, 1.41 comes from the vibration at 187 cm⁻¹ (kinetic energy 69% Ca and 23% O), 1.36 from that at 400 cm⁻¹ (59% O and 32% Ge) and 1.15 from that at 226 cm⁻¹ (56% Ca and 42% O). The polar vibrations' mean frequency, weighted by what each adds and taken over inverse squares, is 263 cm⁻¹.", "The lowest optical vibration's kinetic energy is 69% Ca and 23% O, and the highest one's 74% B and 26% O.", "The structure's symmetry forbids piezoelectricity."]}, "run_times": {"this_property": ["r²SCAN DFPT Γ-point phonons, permittivity and Born charges with their ground state (10 atoms, 100 k-points, further k-points of its own for the field's response): 17 s on 4 vCPUs (Intel Xeon 6975P-C)."]}}